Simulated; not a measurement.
{"formula": "AcMn3Ga4O12", "space_group": "Im-3", "property": "effective masses", "method": {"name": "r²SCAN+U without spin–orbit coupling or phonons, as the bare bands' conductivity masses, averaged over each edge's carriers at 300 K", "program": "The DFT code and BoltzTraP2 26.3.1"}, "notes": ["The distance to the next band is the least at one k-point, among the states within 0.1 eV of the edge.", "Spin–orbit coupling on its heavy atoms can change the masses markedly.", "The moments are held in their order, which a real crystal may have lost at 300 K. Another order, even of nearly the same energy, can halve or double a heavy mass.", "These masses can depend strongly on the U, and with the same U two codes differed by a quarter in one of our tests. Real carriers in such a crystal may hop as small polarons, which are left out.", "The remaining notes are on the crystal's structure and ground state.", "In our tests on oxides, the gap in r²SCAN with a U missed measured ones by 0.5 eV on average, and was about as often too wide as too narrow.", "r²SCAN+U can choose the wrong magnetic order, or give one to a crystal that really has none."], "caution": "Some of these results are doubtful; see the notes after them.", "values": {"electron_mass_mₑ": 7.2, "electron_density_of_states_mass_mₑ": 10, "effective_density_of_conduction_states_at_300_K_per_cm3": 8.5e+20, "distance_to_the_next_conduction_band_of_its_spin_eV": 0.0, "hole_mass_mₑ": 4.1, "hole_density_of_states_mass_mₑ": 12, "effective_density_of_valence_states_at_300_K_per_cm3": 1.1e+21, "distance_to_the_next_valence_band_of_its_spin_eV": 0.0}, "structure": {"cell": {"a": 7.456}, "sites": [["Mn", "6b", 0, 0.5, 0.5], ["Ga", "8c", 0.25, 0.25, 0.25], ["Ac", "2a", 0, 0, 0], ["O", "24g", 0, 0.1781, 0.3119]], "relaxed_in": "r²SCAN+U (U = 1.7 eV on Mn)", "starting_structure": "a calculated one from the Alexandria database"}, "ground_state": {"method": "r²SCAN+U", "program": "dft", "energy_above_hull_meV_per_atom": 23, "magnetic_order": "antiferromagnetic"}, "notes_on_the_results": {"notes": ["Three bands of one spin meet at the valence top, to within 5 meV.", "The magnetic cell is twice as large as the crystal's primitive cell. That folds the bands, so the next band can be the same one, brought from another wavevector."], "on_the_method": {"known_error": "We have no test on magnets or on bands as narrow as its electrons' and holes', whose masses depend strongly on the functional and the U, and whose real carriers often hop as small polarons."}}, "run_times": {"this_property": ["r²SCAN+U single point with band energies, 7 runs (40 atoms, 108 k-points, spin-polarised): from 58 s (bands at 15 k-points) to 4.2 min (bands at 160 k-points) on 16 vCPUs (Intel Xeon), summing to 22 min.", "BoltzTraP2, band interpolation and Boltzmann transport (40 atoms, 30 bands, 186 irreducible k-points): 6 s on 4 vCPUs (AMD EPYC).", "Together these used 5.8 vCPU-hours."]}}